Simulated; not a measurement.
{"material": "Ba₀.₅Sr₀.₅HfO₃/SrHfO₃ on SrHfO₃(001)", "family": "junctions of perovskite oxides", "design": {"substrate": "SrHfO3", "face": "001", "first": "Ba0.5Sr0.5HfO3", "second": "SrHfO3"}, "junction": "Ba₀.₅Sr₀.₅HfO₃/SrHfO₃ on SrHfO₃(001)", "structure": "perovskite", "substrate": "SrHfO₃", "face": "(001)", "method": {"program": "dft", "version": "0.2.0 for most permittivities and relaxations of superlattices", "settings": "PAW at 520 eV. Each layer is relaxed in r²SCAN as a strained bulk crystal. Its band edges are those of a dielectric-dependent hybrid, which is PBE0 with its share of exact exchange set once to the inverse of the layer's electronic permittivity in r²SCAN. r²SCAN adds the shifts from a finer k-mesh and from spin–orbit coupling. The potentials at the atoms of an r²SCAN superlattice line up the two layers, whose middles are held while the interfaces relax, and the barriers are the mean of its two interfaces'."}, "check_against_measurements": {"summary": "The barrier for holes was compared with five measured junctions (Schafranek et al., 2011; Treske et al., 2015; Baniecki et al., 2017; Kim et al., 2019; Hoffmann et al., 2026), which are too few for a verdict. Two of the five are photoemission values that their authors think 0.3 and 0.4 eV too small, and two more junctions were left out since laboratories disagree. Its mean error was 0.58 eV in a value, more than the measured values' mean size of 0.34 eV, and 0.43 eV in a change between two junctions, which beats predicting no change (0.73 eV) only through one of the five. Two barriers calculated as 1.1 eV were measured as 0.16 and 0.30 eV, and one calculated as −0.54 eV as 0.15 eV. HSE06, which hadn't been chosen beforehand, did better on the same five, with 0.37 eV in a value and 0.16 eV in a change. The barrier for electrons did worse than predicting no change, with a mean error of 1.2 eV on six junctions, whose values were derived from valence offsets and gaps, or from tunnelling fits that their authors call underestimates (Kim et al., 2017 and 2019; Cho et al., 2021). Alloys and the gaps are unchecked.", "properties": {"barrier for holes": {"bar": "missed, with too few cases, an error in a change of 0.43 eV, against a bar of 0.35 and 0.73 for predicting no change, and an error in a value of 0.58 eV, against a bar of 0.17", "least_change_taken_as_resolved": "0.75 eV"}}, "failed": {"barrier for electrons": "an error in a change of 0.83 eV, against a bar of 0.13 and 0.27 for predicting no change"}}, "warnings": "An alloy is one small ordered cell, the interfaces are undoped, and the atoms don't vibrate. Whether a layer could be grown, or would relax its strain, separate or take another structure, is untested. Each bulk layer keeps a centre of inversion, so a ferroelectric is calculated unpolarised. The superlattice's free planes can polarise. In five junctions with a titanate, barring their moves in the plane changed the r²SCAN line-up by up to 0.05 eV. Relaxed in the DFT code's r²SCAN, eleven alloys' lattice constants lay from 0.1% below to 0.8% above the interpolated ones, so an alloy's strains can be out by that much. Two B cations in equal amounts are in rock-salt order, whose gap may be far from a random alloy's. The layers share an AO plane at one interface and a BO₂ plane at the other, and the barriers are the mean of the two. Those planes leave no charge even where the cations' valences differ, so any electron gas is left out.", "definitions": "The barrier for electrons is the second layer's conduction edge less the first's, and that for holes is the first's valence edge less the second's. Of the four methods, the last is the result, and the only one that the check against measurements speaks of. The substrate only sets the lattice in the plane. Strain is positive under tension, against a lattice that in an alloy is interpolated linearly between calculated ones.", "barriers_from_the_first_layer_into_the_second_eV": {"r²SCAN": {"electrons": 0.284, "holes": 0.015}, "HSE06": {"electrons": 0.318, "holes": 0.062}, "dielectric-dependent hybrid": {"electrons": 0.346, "holes": 0.097}, "that hybrid with spin–orbit coupling": {"electrons": 0.375, "holes": 0.052}}, "calculated_alignment": "between straddling and staggered, as one barrier is under 0.1 eV", "layers": [{"material": "Ba₀.₅Sr₀.₅HfO₃", "is_an_ordered_model_of_an_alloy": true, "strains_along_the_cell_vectors_in_the_plane_percent": [-1.1, -1.1], "principal_strains_in_the_plane_percent": [-1.1, -1.1], "strain_along_the_growth_percent": 1.28, "mean_bonds_A": {"Hf–O": 2.077}, "mean_B_O_B_angles_degrees": {"in the plane": 162.1, "across the plane": 179.9}, "electronic_permittivity_r2scan": 4.22, "share_of_exact_exchange": 0.237, "orbitals_of_the_edges_r2scan": {"valence": {"O 2p": 0.996}, "conduction": {"O 2p": 0.018, "Hf 5d": 0.981}}, "gap_eV": {"r²SCAN": 4.463, "HSE06": 5.462, "dielectric-dependent hybrid": 6.099, "that hybrid with spin–orbit coupling": 6.01}, "structure_before_relaxing_A": {"symbols": ["O", "O", "O", "O", "O", "O", "O", "O", "O", "O", "O", "O", "Hf", "Hf", "Hf", "Hf", "Ba", "Sr", "Ba", "Sr"], "cell": [[5.78, 0.0, 0.0], [0.0, 5.78, 0.0], [0.0, 0.0, 8.318782]], "positions": [[1.3005, 1.5895, -0.207986], [4.1905, 1.3005, 0.207986], [1.5895, 4.4795, -0.207986], [4.4795, 4.1905, 0.207986], [0.288977, 0.0, 2.079695], [2.601023, 2.89, 2.079695], [1.5895, 1.3005, 4.367377], [4.4795, 1.5895, 3.951405], [1.3005, 4.1905, 4.367377], [4.1905, 4.4795, 3.951405], [-0.288977, 0.0, 6.239086], [3.178977, 2.89, 6.239086], [0.0, 0.0, 0.0], [2.89, 2.89, 0.0], [0.0, 0.0, 4.159391], [2.89, 2.89, 4.159391], [2.89, 0.0, 2.079695], [0.0, 2.89, 2.079695], [2.89, 0.0, 6.239086], [0.0, 2.89, 6.239086]]}, "structure_after_relaxing_A": {"symbols": ["O", "O", "O", "O", "O", "O", "O", "O", "O", "O", "O", "O", "Hf", "Hf", "Hf", "Hf", "Ba", "Sr", "Ba", "Sr"], "cell": [[5.78, 0.0, 0.0], [0.0, 5.78, 0.0], [0.0, 0.000307, 8.369803]], "positions": [[1.198366, 1.691923, 8.370607], [4.127162, 1.237149, -0.000834], [1.652838, 4.543158, 8.370637], [4.581634, 4.088384, -0.000804], [-0.001318, 7.7e-05, 2.092451], [2.891202, 2.890077, 2.092451], [1.652838, 1.237303, 4.184067], [4.581634, 1.691769, 4.185705], [1.198366, 4.088538, 4.184098], [4.127162, 4.543005, 4.185736], [5.781318, 0.00023, 6.277352], [2.888798, 2.89023, 6.277352], [0.0, 0.0, -0.0], [2.89, 2.89, 0.0], [0.0, 0.000154, 4.184901], [2.89, 2.890154, 4.184901], [2.890135, 7.7e-05, 2.092451], [-0.000928, 2.890077, 2.092451], [2.889865, 0.00023, 6.277352], [0.000928, 2.89023, 6.277352]]}}, {"material": "SrHfO₃", "is_an_ordered_model_of_an_alloy": false, "strains_along_the_cell_vectors_in_the_plane_percent": [0.0, 0.0], "principal_strains_in_the_plane_percent": [0.0, 0.0], "strain_along_the_growth_percent": -0.1, "mean_bonds_A": {"Hf–O": 2.082}, "mean_B_O_B_angles_degrees": {"in the plane": 158.0, "across the plane": 157.3}, "electronic_permittivity_r2scan": 4.08, "share_of_exact_exchange": 0.245, "orbitals_of_the_edges_r2scan": {"valence": {"O 2p": 0.979, "Hf 5p": 0.009, "Hf 4f": 0.009}, "conduction": {"O 2p": 0.023, "Hf 5d": 0.977}}, "gap_eV": {"r²SCAN": 4.762, "HSE06": 5.842, "dielectric-dependent hybrid": 6.542, "that hybrid with spin–orbit coupling": 6.437}, "structure_before_relaxing_A": {"symbols": ["O", "O", "O", "O", "O", "O", "O", "O", "O", "O", "O", "O", "Hf", "Hf", "Hf", "Hf", "Sr", "Sr", "Sr", "Sr"], "cell": [[5.78, 0.0, 0.0], [0.0, 5.78, 0.0], [0.0, 0.0, 8.174]], "positions": [[1.3005, 1.5895, -0.204354], [4.1905, 1.3005, 0.204354], [1.5895, 4.4795, -0.204354], [4.4795, 4.1905, 0.204354], [0.288995, 0.0, 2.0435], [2.601005, 2.89, 2.0435], [1.3005, 1.5895, 4.291354], [4.1905, 1.3005, 3.882646], [1.5895, 4.4795, 4.291354], [4.4795, 4.1905, 3.882646], [-0.288995, 0.0, 6.1305], [3.178995, 2.89, 6.1305], [0.0, 0.0, 0.0], [2.89, 2.89, 0.0], [0.0, 0.0, 4.087], [2.89, 2.89, 4.087], [2.89, 0.0, 2.0435], [0.0, 2.89, 2.0435], [2.89, 0.0, 6.1305], [0.0, 2.89, 6.1305]]}, "structure_after_relaxing_A": {"symbols": ["O", "O", "O", "O", "O", "O", "O", "O", "O", "O", "O", "O", "Hf", "Hf", "Hf", "Hf", "Sr", "Sr", "Sr", "Sr"], "cell": [[5.78, 0.0, 0.0], [0.0, 5.78, 0.0], [0.0, 0.0, 8.165971]], "positions": [[1.258834, 1.631939, 7.868337], [4.148834, 1.258061, 0.297634], [1.631166, 4.521939, 7.868337], [4.521166, 4.148061, 0.297634], [0.401186, 0.085236, 2.041493], [2.488814, 2.975236, 2.041493], [1.258834, 1.631939, 4.380619], [4.148834, 1.258061, 3.785352], [1.631166, 4.521939, 4.380619], [4.521166, 4.148061, 3.785352], [5.378814, -0.085236, 6.124478], [3.291186, 2.804764, 6.124478], [0.0, -0.0, 0.0], [2.89, 2.89, 0.0], [0.0, -0.0, 4.082985], [2.89, 2.89, 4.082985], [2.920669, -0.14694, 2.041493], [-0.030669, 2.74306, 2.041493], [2.859331, 0.14694, 6.124478], [0.030669, 3.03694, 6.124478]]}}], "superlattice": {"thicknesses_A": {"Ba₀.₅Sr₀.₅HfO₃": 23.0, "SrHfO₃": 26.5}, "atoms_held": [1, 3, 6, 8, 11, 14, 17, 20, 23, 26, 29, 31, 34, 36, 39, 42, 45, 48, 51, 53, 56, 59, 63, 66, 70, 73, 76, 79, 82, 85, 89, 92, 95, 98, 102, 105, 108, 111, 115, 118], "structure_before_relaxing_A": {"symbols": ["O", "O", "O", "O", "O", "O", "O", "O", "O", "O", "O", "O", "O", "O", "O", "O", "O", "O", "O", "O", "O", "O", "O", "O", "O", "O", "O", "O", "O", "O", "O", "O", "O", "Hf", "Hf", "Hf", "Hf", "Hf", "Hf", "Hf", "Hf", "Hf", "Hf", "Hf", "Ba", "Ba", "Ba", "Sr", "Sr", "Sr", "Ba", "Ba", "Sr", "Sr", "Sr", "O", "O", "O", "O", "O", "O", "O", "O", "O", "O", "O", "O", "O", "O", "O", "O", "O", "O", "O", "O", "O", "O", "O", "O", "O", "O", "O", "O", "O", "O", "O", "O", "O", "O", "O", "O", "O", "O", "O", "Hf", "Hf", "Hf", "Hf", "Hf", "Hf", "Hf", "Hf", "Hf", "Hf", "Hf", "Hf", "Hf", "Sr", "Sr", "Sr", "Sr", "Sr", "Sr", "Sr", "Sr", "Sr", "Sr", "Sr", "Sr", "Sr"], "cell": [[5.78, 0.0, 0.0], [0.0, 5.78, 0.0], [0.0, 0.000844, 49.556364]], "positions": [[1.198366, 1.691616, 0.000804], [1.198366, 1.691923, 8.370607], [1.198366, 1.69223, 16.74041], [4.127162, 1.237456, 8.368969], [4.127162, 1.237763, 16.738772], [1.652838, 4.542851, 0.000834], [1.652838, 4.543158, 8.370637], [1.652838, 4.543465, 16.74044], [4.581634, 4.088691, 8.368999], [4.581634, 4.088998, 16.738802], [5.778682, 7.7e-05, 2.092451], [5.778682, 0.000384, 10.462254], [5.778682, 0.000691, 18.832057], [2.891202, 2.890077, 2.092451], [2.891202, 2.890384, 10.462254], [2.891202, 2.890691, 18.832057], [1.652838, 1.237303, 4.184067], [1.652838, 1.23761, 12.55387], [1.652838, 1.237917, 20.923673], [4.581634, 1.691769, 4.185705], [4.581634, 1.692076, 12.555508], [4.581634, 1.692383, 20.925311], [1.198366, 4.088538, 4.184098], [1.198366, 4.088845, 12.553901], [1.198366, 4.089152, 20.923704], [4.127162, 4.543005, 4.185736], [4.127162, 4.543312, 12.555539], [4.127162, 4.543619, 20.925342], [0.001318, 0.00023, 6.277352], [0.001318, 0.000537, 14.647155], [2.888798, 2.89023, 6.277352], [2.888798, 2.890537, 14.647155], [2.888798, 2.890844, 23.016958], [0.0, -0.0, 0.0], [0.0, 0.000307, 8.369803], [0.0, 0.000614, 16.739606], [2.89, 2.890307, 8.369803], [2.89, 2.890614, 16.739606], [0.0, 0.000154, 4.184901], [0.0, 0.000461, 12.554704], [0.0, 0.000768, 20.924507], [2.89, 2.890154, 4.184901], [2.89, 2.890461, 12.554704], [2.89, 2.890768, 20.924507], [2.890135, 7.7e-05, 2.092451], [2.890135, 0.000384, 10.462254], [2.890135, 0.000691, 18.832057], [5.779072, 2.890077, 2.092451], [5.779072, 2.890384, 10.462254], [5.779072, 2.890691, 18.832057], [2.889865, 0.00023, 6.277352], [2.889865, 0.000537, 14.647155], [0.000928, 2.89023, 6.277352], [0.000928, 2.890537, 14.647155], [0.000928, 2.890844, 23.016958], [1.258834, 1.632783, 24.760817], [1.258834, 1.632783, 32.926788], [1.258834, 1.632783, 41.092759], [4.148834, 1.258905, 25.356085], [4.148834, 1.258905, 33.522056], [4.148834, 1.258905, 41.688027], [4.148834, 1.258061, 0.297634], [1.631166, 4.522783, 24.760817], [1.631166, 4.522783, 32.926788], [1.631166, 4.522783, 41.092759], [4.521166, 4.148905, 25.356085], [4.521166, 4.148905, 33.522056], [4.521166, 4.148905, 41.688027], [4.521166, 4.148061, 0.297634], [0.401186, 0.08608, 27.099944], [0.401186, 0.08608, 35.265915], [0.401186, 0.08608, 43.431886], [2.488814, 2.97608, 27.099944], [2.488814, 2.97608, 35.265915], [2.488814, 2.97608, 43.431886], [1.258834, 1.632783, 29.43907], [1.258834, 1.632783, 37.605041], [1.258834, 1.632783, 45.771012], [4.148834, 1.258905, 28.843803], [4.148834, 1.258905, 37.009774], [4.148834, 1.258905, 45.175745], [1.631166, 4.522783, 29.43907], [1.631166, 4.522783, 37.605041], [1.631166, 4.522783, 45.771012], [4.521166, 4.148905, 28.843803], [4.521166, 4.148905, 37.009774], [4.521166, 4.148905, 45.175745], [5.378814, 5.695608, 23.016958], [5.378814, 5.695608, 31.182929], [5.378814, 5.695608, 39.3489], [5.378814, 5.695608, 47.514871], [3.291186, 2.805608, 31.182929], [3.291186, 2.805608, 39.3489], [3.291186, 2.805608, 47.514871], [0.0, 0.000844, 25.058451], [0.0, 0.000844, 33.224422], [0.0, 0.000844, 41.390393], [2.89, 2.890844, 25.058451], [2.89, 2.890844, 33.224422], [2.89, 2.890844, 41.390393], [2.89, 2.89, 0.0], [0.0, 0.000844, 29.141436], [0.0, 0.000844, 37.307407], [0.0, 0.000844, 45.473378], [2.89, 2.890844, 29.141436], [2.89, 2.890844, 37.307407], [2.89, 2.890844, 45.473378], [2.920669, 5.633904, 27.099944], [2.920669, 5.633904, 35.265915], [2.920669, 5.633904, 43.431886], [5.749331, 2.743904, 27.099944], [5.749331, 2.743904, 35.265915], [5.749331, 2.743904, 43.431886], [2.859331, 0.147784, 23.016958], [2.859331, 0.147784, 31.182929], [2.859331, 0.147784, 39.3489], [2.859331, 0.147784, 47.514871], [0.030669, 3.037784, 31.182929], [0.030669, 3.037784, 39.3489], [0.030669, 3.037784, 47.514871]]}, "structure_after_relaxing_A": {"symbols": ["O", "O", "O", "O", "O", "O", "O", "O", "O", "O", "O", "O", "O", "O", "O", "O", "O", "O", "O", "O", "O", "O", "O", "O", "O", "O", "O", "O", "O", "O", "O", "O", "O", "Hf", "Hf", "Hf", "Hf", "Hf", "Hf", "Hf", "Hf", "Hf", "Hf", "Hf", "Ba", "Ba", "Ba", "Sr", "Sr", "Sr", "Ba", "Ba", "Sr", "Sr", "Sr", "O", "O", "O", "O", "O", "O", "O", "O", "O", "O", "O", "O", "O", "O", "O", "O", "O", "O", "O", "O", "O", "O", "O", "O", "O", "O", "O", "O", "O", "O", "O", "O", "O", "O", "O", "O", "O", "O", "O", "Hf", "Hf", "Hf", "Hf", "Hf", "Hf", "Hf", "Hf", "Hf", "Hf", "Hf", "Hf", "Hf", "Sr", "Sr", "Sr", "Sr", "Sr", "Sr", "Sr", "Sr", "Sr", "Sr", "Sr", "Sr", "Sr"], "cell": [[5.78, 0.0, 0.0], [0.0, 5.78, 0.0], [0.0, 0.000844, 49.556364]], "positions": [[1.26139, 1.652551, -0.17828], [1.198366, 1.691923, 8.370607], [1.193172, 1.695218, 16.713293], [4.127162, 1.237456, 8.368969], [4.137657, 1.255565, 16.783147], [1.665493, 4.554411, -0.219903], [1.652838, 4.543158, 8.370637], [1.652529, 4.549463, 16.70112], [4.581634, 4.088691, 8.368999], [4.566889, 4.101832, 16.764169], [5.9246, 0.039955, 2.099298], [5.778682, 0.000384, 10.462254], [5.865061, -0.065681, 18.835728], [2.672644, 2.899678, 2.09601], [2.891202, 2.890384, 10.462254], [2.746437, 2.90722, 18.836786], [1.640147, 1.237687, 4.254347], [1.652838, 1.23761, 12.55387], [1.676222, 1.22356, 21.084096], [4.545802, 1.662197, 4.112027], [4.581634, 1.692076, 12.555508], [4.612778, 1.721711, 20.730788], [1.190432, 4.086874, 4.273965], [1.198366, 4.088845, 12.553901], [1.220969, 4.111314, 21.061833], [4.142854, 4.512745, 4.11939], [4.127162, 4.543312, 12.555539], [4.09575, 4.581602, 20.896341], [-0.043541, 0.026168, 6.279169], [0.001318, 0.000537, 14.647155], [2.948634, 2.890061, 6.277857], [2.888798, 2.890537, 14.647155], [3.177135, 2.799196, 22.987108], [-0.006274, 0.015615, 0.005505], [0.0, 0.000307, 8.369803], [0.005164, 0.004516, 16.742302], [2.89, 2.890307, 8.369803], [2.87954, 2.897461, 16.742811], [0.004419, -0.007201, 4.186158], [0.0, 0.000461, 12.554704], [-0.005419, 0.014465, 20.932733], [2.869263, 2.884499, 4.185506], [2.89, 2.890461, 12.554704], [2.911318, 2.896525, 20.932588], [2.894115, -0.002901, 2.090127], [2.890135, 0.000384, 10.462254], [2.891221, 0.017471, 18.846886], [5.806984, 2.859454, 2.138449], [5.779072, 2.890384, 10.462254], [5.816136, 2.934217, 18.80033], [2.89244, -0.011684, 6.276219], [2.889865, 0.000537, 14.647155], [-0.028503, 2.865909, 6.284583], [0.000928, 2.890537, 14.647155], [-0.018881, 2.891271, 22.956985], [1.204467, 1.676069, 24.827608], [1.258834, 1.632783, 32.926788], [1.258559, 1.634942, 41.090367], [4.112584, 1.209992, 25.29742], [4.148834, 1.258905, 33.522056], [4.147616, 1.259174, 41.685996], [4.145279, 1.253819, 0.133728], [1.676201, 4.553981, 24.778671], [1.631166, 4.522783, 32.926788], [1.63214, 4.52517, 41.097362], [4.553949, 4.104766, 25.247562], [4.521166, 4.148905, 33.522056], [4.522759, 4.149785, 41.689847], [4.595999, 4.096245, 0.246045], [0.374618, 0.060514, 27.08865], [0.401186, 0.08608, 35.265915], [0.395808, 0.099587, 43.431764], [2.521614, 2.982185, 27.089231], [2.488814, 2.97608, 35.265915], [2.493924, 2.969949, 43.430937], [1.255259, 1.632028, 29.415233], [1.258834, 1.632783, 37.605041], [1.246407, 1.652075, 45.774202], [4.141582, 1.243055, 28.840562], [4.148834, 1.258905, 37.009774], [4.138704, 1.252908, 45.210058], [1.639637, 4.522594, 29.428296], [1.631166, 4.522783, 37.605041], [1.652804, 4.548847, 45.741349], [4.534591, 4.131229, 28.847], [4.521166, 4.148905, 37.009774], [4.53238, 4.145368, 45.18394], [5.502445, 5.826157, 22.986378], [5.383502, 5.694725, 31.179592], [5.378814, 5.695608, 39.3489], [5.431046, 5.6812, 47.519394], [3.288097, 2.800494, 31.179789], [3.291186, 2.805608, 39.3489], [3.24185, 2.853376, 47.517145], [0.019594, -0.021717, 25.040975], [0.0, 0.000844, 33.224422], [-0.000461, 0.003611, 41.389901], [2.876179, 2.862249, 25.042402], [2.89, 2.890844, 33.224422], [2.891068, 2.892243, 41.38987], [2.920835, 2.919925, 0.007163], [-0.001928, -0.0059, 29.135607], [0.0, 0.000844, 37.307407], [0.009043, 0.001692, 45.47315], [2.896152, 2.886293, 29.135813], [2.89, 2.890844, 37.307407], [2.885024, 2.898951, 45.472471], [2.914903, 5.623848, 27.083684], [2.920669, 5.633904, 35.265915], [2.921401, 5.6378, 43.437205], [5.758376, 2.73451, 27.072373], [5.749331, 2.743904, 35.265915], [5.750911, 2.746011, 43.436037], [2.924923, 0.030161, 22.986584], [2.859802, 0.145046, 31.17786], [2.859331, 0.147784, 39.3489], [2.880846, 0.154339, 47.51394], [0.032755, 3.034253, 31.174289], [0.030669, 3.037784, 39.3489], [0.019451, 3.027236, 47.553662]]}}, "run_times": ["r²SCAN relaxation of a strained layer in the DFT code, 4 runs (20 atoms): 47 to 168 s each on 16 vCPUs (Intel Xeon).", "r²SCAN bands and permittivity of a strained layer in the DFT code, 2 runs (20 atoms): 124 to 176 s each on 16 vCPUs (Intel Xeon).", "r²SCAN, HSE06, dielectric-dependent hybrid and spin–orbit levels of a strained layer in the DFT code, 2 runs (20 atoms): 177 to 272 s each on 16 vCPUs (AMD EPYC, Intel Xeon).", "r²SCAN relaxation of the superlattice (120 atoms): 559 s on 16 vCPUs (Intel Xeon)."]}